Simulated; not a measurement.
{"formula": "CeAg2HgCl8", "space_group": "P2/m", "property": "spin–orbit splittings at the band edges", "method": {"name": "r²SCAN with spin–orbit coupling", "program": "dft", "known_error": "In our tests on 11 semiconductors with no atom heavier than tellurium, r²SCAN's split-off energies were typically 5% under the measured ones (in Carrier and Wei, arXiv:cond-mat/0403409), while its gaps are usually too narrow, and its spin splittings have had only one test against measurement (Sakano et al., arXiv:1205.3005)."}, "notes": ["The bands, and so the gap, were made self-consistent with spin–orbit coupling, with no atom moved.", "The crystal has an inversion, which with time reversal keeps every level twofold, so no band's spins are split.", "Coordinates of k are in the reciprocal axes of the conventional cell.", "The remaining notes are on the crystal's structure and ground state.", "r²SCAN+rVV10 puts Cu's and Ag's filled d levels too high, so such a compound's gap is typically 1 to 2 eV too narrow, and can close.", "With spin–orbit coupling a gap in r²SCAN+rVV10 is usually too narrow, so it needn't be nearer the real one than the gap without."], "values": {"r²SCAN_gap_without_the_coupling_eV": 0.78, "r²SCAN_gap_with_the_coupling_eV": 0.67, "valence_top_at": "Γ", "conduction_bottom_at": "Γ", "valence_spin_splitting_meV": 0, "valence_spin_splitting_coefficient_α_eV_Å": 0, "conduction_spin_splitting_meV": 0, "conduction_spin_splitting_coefficient_α_eV_Å": 0}, "structure": {"cell": {"a": 6.03, "b": 8.276, "c": 6.262, "beta": 93.3}, "sites": [["Ag", "2i", 0, 0.2591, 0], ["Ce", "1g", 0.5, 0, 0.5], ["Hg", "1h", 0.5, 0.5, 0.5], ["Cl", "2m", 0.2383, 0, 0.1548], ["Cl", "2n", 0.2478, 0.5, 0.1813], ["Cl", "4o", 0.2571, 0.2315, 0.6647]], "relaxed_in": "r²SCAN+rVV10", "starting_structure": "a calculated one from the Alexandria database"}, "ground_state": {"method": "r²SCAN+rVV10", "program": "dft", "energy_above_hull_meV_per_atom": 26, "magnetic_order": "none"}, "notes_on_the_results": {"notes": ["Without the coupling, the conduction edge at the zone-boundary point k = (0.5, 0, 0) has three levels within 175 meV. With it, the second pair of levels there lies 178 meV higher than the first, and the third 240 meV higher. The closest fit to one threefold level has a split-off energy of 134 meV. That doesn't count as a value, since they may be unrelated f levels of Ce.", "Without the coupling, the valence edge isn't a threefold level that lies clear of the other bands, so it gets no split-off energy."]}, "run_times": {"this_property": ["r²SCAN single point, 2 runs (12 atoms): 15 s (36 k-points) and 27 s (126 k-points) on 4 vCPUs (Intel Xeon).", "r²SCAN single point with band energies (12 atoms, 72 k-points, bands at 149 k-points): 16 s on 16 vCPUs (Intel Xeon).", "r²SCAN single point with band energies (12 atoms, 72 k-points, bands at 30 k-points): 21 s on 4 vCPUs (Intel Xeon).", "r²SCAN+SOC single point with band energies (12 atoms, 60 k-points, with a search for the band edges over many further k-points): 23 s on 16 vCPUs (Intel Xeon).", "Together these used 15 vCPU-minutes."]}}